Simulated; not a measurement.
{"material": "amorphous Si₉₄Sr₆ oxynitride with 67% N", "nominal_atomic_percent": {"N": 39.69, "O": 19.55, "Si": 38.32, "Sr": 2.45}, "how_its_cells_were_made": "The learned potential PET-MAD-S 1.6 cooled 6 melts of about 101 atoms (starting temperature 3700 to 4300 K) at 82 to 95 K/ps, with its pressure corrected to DFT's, to 45% of their starting temperature, and then to 300 K in a few ps. VASP, in r²SCAN+rVV10 without spin, then relaxed each glass's atoms and volume at 0 K. Springs kept the hot anions from pairing. So fast a quench leaves more disorder than a real glass has, and the composition may really crystallise or unmix.", "cell": "Number 4 of 6. One cell's values scatter about the glass's.", "atoms_in_the_cell": {"N": 40, "O": 19, "Si": 38, "Sr": 3}, "structure": {"method": "A learned potential's quench, last relaxed in r²SCAN+rVV10 by our DFT code.", "cubic_cell_side_angstrom": 10.697, "positions_angstrom": {"N": [[1.11, 5.0, 3.92], [6.19, 2.18, 10.39], [10.52, 2.96, 1.02], [2.77, 0.9, 8.64], [8.45, 2.08, 2.6], [2.65, 7.78, 0.33], [0.02, 0.34, 2.36], [5.63, 6.24, 7.69], [7.58, 0.73, 8.6], [5.0, 10.4, 9.78], [3.6, 3.98, 7.82], [7.0, 6.95, 3.13], [7.99, 4.16, 0.36], [1.56, 3.46, 9.55], [2.91, 3.25, 2.74], [10.44, 9.04, 0.47], [3.79, 8.41, 8.39], [10.04, 3.27, 4.91], [1.2, 8.26, 2.82], [8.8, 6.85, 1.15], [6.2, 3.16, 7.66], [10.12, 10.58, 9.02], [8.83, 9.31, 2.43], [8.95, 10.17, 6.83], [1.0, 4.64, 6.85], [5.65, 4.87, 9.8], [8.07, 6.33, 9.17], [3.73, 10.57, 6.77], [7.78, 9.41, 10.38], [8.96, 0.65, 4.46], [1.26, 0.71, 0.01], [2.04, 2.32, 6.11], [9.41, 6.34, 4.42], [7.62, 8.91, 5.06], [3.37, 4.98, 5.34], [9.1, 4.65, 2.68], [5.45, 3.75, 1.76], [4.65, 0.91, 1.82], [7.22, 3.1, 4.98], [6.38, 9.01, 7.84]], "O": [[4.64, 2.61, 5.6], [2.2, 6.18, 8.8], [1.43, 8.87, 8.99], [3.82, 8.9, 2.44], [10.46, 9.13, 4.83], [3.64, 2.17, 0.05], [1.47, 7.12, 5.55], [10.24, 2.08, 7.3], [6.43, 0.77, 6.31], [3.15, 6.27, 2.67], [0.94, 0.04, 6.75], [9.08, 0.95, 0.39], [2.35, 9.41, 4.86], [1.56, 5.0, 1.19], [10.31, 5.2, 10.18], [5.83, 7.64, 10.13], [6.33, 9.63, 2.66], [4.67, 8.21, 5.79], [4.47, 10.57, 4.26]], "Si": [[4.96, 1.05, 0.13], [6.71, 2.1, 8.83], [8.78, 5.68, 10.53], [6.2, 2.38, 6.03], [7.29, 8.55, 3.46], [7.28, 10.37, 7.16], [8.63, 0.07, 9.79], [2.23, 1.89, 9.88], [8.92, 3.39, 1.61], [8.53, 6.28, 2.89], [0.38, 3.09, 6.29], [1.14, 8.35, 4.55], [4.2, 2.7, 1.9], [2.34, 0.87, 6.99], [2.24, 4.84, 2.66], [3.87, 9.59, 5.42], [10.22, 0.43, 7.45], [5.06, 7.86, 7.36], [8.58, 2.37, 4.38], [0.02, 9.28, 2.14], [6.29, 3.84, 0.34], [6.25, 9.12, 9.62], [2.55, 7.68, 9.42], [0.65, 4.18, 0.15], [4.81, 10.14, 2.73], [9.0, 9.83, 5.19], [10.65, 1.29, 0.91], [5.16, 4.55, 8.19], [8.79, 8.5, 0.77], [0.63, 9.86, 9.97], [9.01, 0.46, 2.78], [10.11, 4.83, 4.05], [6.42, 6.34, 9.31], [2.73, 7.74, 1.93], [3.41, 3.52, 6.14], [1.79, 5.51, 5.42], [3.82, 10.17, 8.47], [2.05, 4.64, 8.31]], "Sr": [[8.47, 6.95, 6.62], [5.42, 5.15, 3.83], [1.95, 1.2, 3.76]]}}, "density": {"method": "The volume that VASP's r²SCAN+rVV10 gave after the learned potential's quench.", "known_error": "It was 4% from the measured density (root mean square) in 45 oxide glasses and dense films.", "g_per_cm3": 2.98}, "thermal_conductivity": {"method": "Calculated by the harmonic theory of Allen and Feldman, in r²SCAN+rVV10 without spin, by our plane-wave PAW DFT code. That relaxed the cell's atoms again at its volume, to 0.003 eV/Å, and found its force constants by perturbation theory, at 500 eV and Γ. They were interpolated to 4×4×4 wavevectors, with the long-ranged forces of the Born charges. A mode's diffusivity sums its couplings to the others by the heat flux, and we gave that sum's delta function a Gaussian's standard deviation of 1.7 meV, which is four spacings of the lower half of the modes. The modes have Bose–Einstein statistics, and the structure is frozen at every temperature. Anharmonicity, the long free paths of sound waves, any electrons' heat and a film's interfaces are left out.", "known_error": "It usually reads low, and it failed its check on films. For about 55 bulk oxide glasses at room temperature, it gave a median 0.8 of the measured value, and 0.65 to 1.1 for eight in ten. About a quarter of those were measured as diffusivities, which we multiplied by our own heat capacities. For 19 oxide and nitride films the median was 0.8 too, but that range was 0.5 to 1.6, and it predicted the changes between one laboratory's films no better than assuming none. In–Zn and In–Ga–Zn oxides read 0.45 to 0.75, and no oxide of Hf or Zr could be checked. Other temperatures are nearly unchecked, and the cold values can be much lower still, as Si₃N₄'s was at 100 K.", "at_300_k_w_per_m_k": 1.13, "along_x_y_and_z_at_300_k_w_per_m_k": [1.09, 1.25, 1.04], "by_temperature_w_per_m_k": {"100 K": 0.446, "150 K": 0.698, "200 K": 0.885, "250 K": 1.02, "300 K": 1.13, "400 K": 1.27, "500 K": 1.36, "600 K": 1.41}}, "dielectric_response": {"method": "Perturbation theory in r²SCAN+rVV10 by our DFT code, on a shifted 2×2×2 mesh, with the ions' part from the harmonic modes at Γ. One soft mode can dominate that part in a cell.", "known_error": "These weren't themselves checked against measurements. In 356 oxide cells both constants were a median 2% above those of a method in VASP, whose static constant erred by about 25% against measured oxides. That one was 1.6 to 1.8 times too high for five of nine films with much La or Zr, and only 0.4 to 0.6 of the four highest measured constants, those of Nb₂O₅, SrTa₂O₆, LaLuO₃ and a bismuth borate.", "electronic_dielectric_constant": 3.47, "static_dielectric_constant": 8.56, "mean_born_charges_e": {"N": -2.31, "O": -1.98, "Si": 3.21, "Sr": 2.55}}, "run_times": ["r²SCAN+rVV10 relaxation, perturbation theory with a field and Allen–Feldman sums in our DFT code (100 atoms): 355 s on 16 vCPUs (AMD EPYC)."]}